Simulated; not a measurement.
{"formula": "BaDyCuTe3", "space_group": "Cmcm", "property": "surface energy and band edges", "of": {"face": "(0 1 1)", "termination": "Cu, with Te at 0.77 Å beneath it as cut"}, "method": {"name": "r²SCAN+rVV10 on a slab, with HSE06 for the band edges that are marked so", "program": "our DFT code", "known_error": "In our tests on ten faces, ionisation energies were on average 0.4 eV off in HSE06 and 0.8 in r²SCAN, and up to 1.1 and 1.7 too low (MgO), and seven faces' affinities 0.3 and 0.4 eV off on average, and up to 0.9 and 1.2; the surface energy is untested."}, "notes": ["The band edges are the crystal's own, and leave out the face's states in the gap.", "The cut isn't flat, but goes round some atoms.", "The cut breaks 7.3 Ba–Te (3.50 to 3.89 Å), 2.4 Cu–Te (2.64 Å) and 2.4 Dy–Te (3.01 Å) bonds per nm², for the two new faces together.", "The band edges leave out the 4f levels of Dy, which may really lie in the gap and set the ionisation energy or the affinity.", "The slab is bare and stoichiometric. A learned potential (PET-OMat) chose its cut and starting positions, from which r²SCAN+rVV10 relaxed it, with its middle held. A reconstruction may have been missed.", "The remaining notes are on the crystal's structure and ground state.", "Dy is calculated as trivalent, with its 4f electrons held in the core, so their moment and levels are left out. Its PAW file is pslibrary's, regenerated with an added f projector that was set by agreement with VASP.", "r²SCAN+rVV10 puts Cu's and Ag's filled d levels too high, so such a compound's gap is typically 0.6 to 1.1 eV too narrow, and can close.", "With spin–orbit coupling a gap in r²SCAN+rVV10 is usually too narrow, so it needn't be nearer the real one than the gap without.", "The ground state's values with spin–orbit coupling are our DFT code's without it, plus the changes that VASP finds in r²SCAN, since our DFT code can't add it with our PAW files that hold 4f electrons in the core."], "caution": "The crystal's structure or ground state is in some doubt; see the notes after the results.", "structure": {"cell": {"a": 4.401, "b": 14.794, "c": 11.325}, "sites": [["Ba", "4c", 0, 0.2507, 0.25], ["Dy", "4a", 0, 0, 0], ["Cu", "4c", 0, 0.5331, 0.25], ["Te", "4c", 0, 0.9305, 0.25], ["Te", "8f", 0, 0.3628, 0.5609]], "relaxed_in": "r²SCAN+rVV10", "starting_structure": "a calculated one from the Materials Project", "slab": {"atoms": 60, "thickness_A": 22.5, "surface_cell": {"a": 4.4, "b": 18.63, "gamma": 90.0}}}, "values": {"surface_energy_J_per_m2": 0.52, "ionisation_energy_eV": 5.01, "electron_affinity_eV": 4.29, "ionisation_energy_hse06_eV": 5.31, "electron_affinity_hse06_eV": 4.2, "gap_at_face_eV": 0.5, "filled_surface_states_above_valence_top_eV": 0.21, "tensile_surface_stress_averaged_over_directions_N_per_m": 0.8, "outer_atoms_move_out_from_slab_middle_A": {"Cu": -0.62}}, "ground_state": {"method": "r²SCAN+rVV10", "program": "our DFT code", "energy_above_hull_meV_per_atom": 0, "magnetic_order_without_4f_moments": "none"}, "notes_on_the_results": {"notes": ["The values leave out spin–orbit coupling, which takes the crystal's gap from 0.71 to 0.51 eV, and can move both band edges.", "The remaining notes are on the crystal's structure and ground state.", "The ground state's band edges weren't searched for again with spin–orbit coupling, so its gap with that may be too wide."]}, "run_times": {"this_property": ["The learned potential PET-OMat, first guess at the structure, which DFT may not use (12 atoms): 8 s on 4 vCPUs (Intel Xeon).", "The learned potential PET-OMat, screening and relaxations of candidate slabs, 3 runs (at most 128 atoms): from 38 s (1 face) to 8.3 min (13 faces) on 16 vCPUs (AMD EPYC), summing to 10 min.", "Our DFT code, r²SCAN+rVV10 relaxation in a fixed cell, 4 runs (cell with vacuum): from 47 s (48 atoms, 6 k-points, 5 steps) to 1.9 min (48 atoms, 10 k-points, 5 steps) on 16 vCPUs, summing to 5.4 min.", "Our DFT code, r²SCAN+rVV10 relaxation in a fixed cell (36 atoms, 10 k-points, cell with vacuum, 6 steps): 7 s on one H100 GPU.", "Our DFT code, r²SCAN+rVV10 relaxation in a fixed cell (24 atoms, 10 k-points, cell with vacuum, 6 steps): 87 s on 4 vCPUs (Intel Xeon 6975P-C).", "Our DFT code, r²SCAN+rVV10 single point, 7 runs: from 25 s (12 atoms, 99 k-points) to 4.6 min (48 atoms, 9 k-points, cell with vacuum) on 4 vCPUs, summing to 12 min.", "Our DFT code, r²SCAN+rVV10 single point, 5 runs (cell with vacuum): from 19 s (48 atoms, 4 k-points) to 2.2 min (72 atoms, 9 k-points) on 16 vCPUs, summing to 5.0 min.", "Our DFT code, r²SCAN+rVV10 single point with band energies, 3 runs (cell with vacuum): from 2.8 min (72 atoms, 9 k-points, bands at 12 k-points) to 5.1 min (48 atoms, 14 k-points, bands at 21 k-points) on 16 vCPUs (Intel Xeon), summing to 12 min.", "Our DFT code, r²SCAN+rVV10 single point with band energies, 2 runs (12 atoms, bands at 1 k-point): 30 s (48 k-points) and 35 s (81 k-points) on 4 vCPUs (Intel Xeon).", "Our DFT code, HSE06 single point with band energies (12 atoms, 48 k-points, bands at 1 k-point): 2.3 min on 16 vCPUs (AMD EPYC).", "Our DFT code, HSE06 single point, 2 runs: 2.2 min (12 atoms, 48 k-points) and 18 min (24 atoms, 8 k-points, cell with vacuum) on 16 vCPUs.", "Our DFT code, HSE06 single point (36 atoms, 4 k-points, cell with vacuum): 56 min on 32 vCPUs (Intel Xeon).", "Our DFT code, HSE06 single point, unfinished (48 atoms, 4 k-points, cell with vacuum): 5.0 h on 32 vCPUs (Intel Xeon).", "Together these used 205 vCPU-hours and 7 s of an H100.", "These runs were for 3 cuts of its faces together."]}}